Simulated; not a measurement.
{"formula": "Y4SnCSb", "space_group": "Cmcm", "property": "Bader charges", "method": {"name": "r²SCAN, with Bader's analysis of the density", "program": "our DFT code", "known_error": "In our tests on over 100 crystals, our DFT code's and VASP's mean charges of an element differed by 0.01 e in the median, and by about 0.3 e at most, in perchlorates, where our DFT code's match a calculation with all the electrons."}, "notes": ["Sites are numbered by element in the order of the structure's list, and are given only where an element's atoms differ by 0.05 e or more.", "A Bader charge is not an oxidation state: in a salt it's usually smaller, and in an alloy it also counts how the atoms share the space.", "Our own script averages the atoms' charges, and gives any maximum of the density on a bond between two like atoms of a non-metal or metalloid to those atoms.", "Electrons between the atoms, as in an electride, count as an atom's unless the density has a maximum there.", "The values leave out spin–orbit coupling."], "values": {"mean_charges_e": {"Y": 1.63, "Sn": -2.2, "C": -2.31, "Sb": -2.0}, "charges_of_unlike_sites_e": {"Y1": 1.66, "Y2": 1.65, "Y3": 1.6}, "mean_basin_volumes_Å3": {"Y": 17.2, "Sn": 47.8, "C": 18.2, "Sb": 46.5}}, "structure": {"cell": {"a": 6.78, "b": 15.779, "c": 6.784}, "sites": [["Y", "4c", 0, 0.0902, 0.25], ["Y", "4c", 0, 0.4082, 0.25], ["Y", "8d", 0.25, 0.25, 0], ["Sn", "4c", 0, 0.8914, 0.25], ["C", "4c", 0, 0.2502, 0.25], ["Sb", "4c", 0, 0.6084, 0.25]], "relaxed_in": "r²SCAN", "starting_structure": "a calculated one from the Alexandria database"}, "ground_state": {"method": "r²SCAN", "program": "our DFT code", "energy_above_hull_meV_per_atom": 48, "magnetic_order": "none"}, "run_times": {"this_property": ["Our DFT code, r²SCAN single point with Bader charges (14 atoms, 288 k-points): 14 s on 16 vCPUs (AMD EPYC)."]}}